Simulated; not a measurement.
{"formula": "Cu3SbSe4", "space_group": "I-42m", "property": "pair of antisites", "of": {"defect": "Cu and Sb on each other's sites", "charge": 0}, "method": {"name": "r²SCAN supercell, relaxed in a fixed cell", "program": "dft", "known_error": "It wasn't checked against measurement; in seven tests a larger cell changed it by up to 0.34 eV, and may change it by more where the two atoms aren't neighbours or leave their sites."}, "notes": ["Two nearby atoms of unlike elements, from among Cu and Sb, were exchanged in a supercell of 48 atoms that repeats every 10.6 Å, and all atoms were relaxed in the fixed cell.", "An element's sites are numbered in the order in which the structure lists them.", "The values leave out spin–orbit coupling.", "The remaining notes are on the crystal's structure and ground state.", "r²SCAN puts Cu's and Ag's filled d levels too high, so such a compound's gap is typically 0.6 to 1.1 eV too narrow, and can close."], "caution": "The crystal's structure or ground state is in some doubt; see the notes after the results.", "structure": {"cell": {"a": 5.665, "c": 11.284}, "sites": [["Cu", "2a", 0, 0, 0], ["Cu", "4d", 0, 0.5, 0.25], ["Sb", "2b", 0, 0, 0.5], ["Se", "8i", 0.2343, 0.2343, 0.1336]], "relaxed_in": "r²SCAN", "starting_structure": "a measured one from the Crystallography Open Database"}, "values": {"energy_to_exchange_two_nearby_atoms_eV": 1.4}, "ground_state": {"method": "r²SCAN", "program": "dft", "energy_above_hull_meV_per_atom": 0, "magnetic_order": "none"}, "notes_on_the_results": {"notes": ["The cheapest pair is Cu2–Sb (4.00 Å), whose exchange takes 1.40 eV.", "The mean distance to the atoms that were nearest to each site goes from 2.40 to 2.74 Å with Sb on Cu2's site (4 Se, which end at 2.61 to 2.99 Å) and from 2.61 to 2.38 Å with Cu on Sb's site (4 Se). The distances that shorten by 0.4 Å or more, to under 3.6 Å, are 1 Cu–Cu from 4.00 to 3.50 Å and 1 Se–Se from 4.01 to 3.53 Å. One Se atom moves by 0.7 Å.", "A learned potential (PET-OMat) gave DFT its first guesses, and found no other low minimum by pushing the atoms around this pair, leaving aside any in which it goes back. Also relaxed: Cu1–Sb (4.01 Å), 0.09 eV higher.", "The remaining notes are on the crystal's structure and ground state.", "Learned potentials relaxed some other structures of this formula and put them higher, and DFT didn't calculate them, so one may still be lower."]}, "run_times": {"this_property": ["The learned potential PET-OMat, relaxations of a supercell with an antisite pair (48 atoms, 2 defect positions): 34 s on 16 vCPUs (AMD EPYC).", "r²SCAN relaxation in a fixed cell, 3 runs (48 atoms, 3×3×3 k-mesh): from 2.4 min (6 steps) to 4.1 min (10 steps) on 16 vCPUs (AMD EPYC), summing to 10 min.", "r²SCAN single point, 7 runs: from 46 s (8 atoms, 900 k-points) to 6.0 min (48 atoms, 150 k-points) on 16 vCPUs (AMD EPYC), summing to 24 min.", "r²SCAN single point (8 atoms, 162 k-points): 24 s on 4 vCPUs (AMD EPYC).", "Together these used 9.2 vCPU-hours.", "Its runs, timed or not, include those on the perfect crystal."]}}